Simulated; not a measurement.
{"formula": "Nb3Fe8Cu", "space_group": "R3m", "property": "plasma frequency and Fermi velocity", "method": {"name": "r²SCAN", "program": "The DFT code and BoltzTraP2 26.3.1", "known_error": "In our tests on 28 metals, its plasma frequencies missed the measured ones by 13% in the median and were mostly too high, most of all in the magnets Fe and FeSn, at 1.7 and 2.6 times the measured."}, "notes": ["BoltzTraP2 interpolated the bands from 2480 irreducible k-points. The sums over the Fermi surface are at 300 K, without spin–orbit coupling. The plasma frequency is Drude's, unscreened. All electrons are taken to have one mean free path λ, which isn't calculated. Correlations that make electrons heavier are left out.", "These are the figures of the magnetic order that is given, and can change much with that order.", "The remaining notes are on the crystal's structure and ground state.", "r²SCAN puts the magnetic metals Cr, Fe and Co too low in energy beside many of their compounds, so one that has been made can seem unstable, most of all where that element is among its competing phases.", "r²SCAN can give a metal moments that are too large, or that the real one lacks, and can choose the wrong order."], "values": {"plasma_frequency_eV": 2.59, "rms_fermi_velocity_1e5_m_per_s": 1.99, "resistivity_times_mean_free_path_1e-16_ohm_m2": 17.2, "lowest_plasma_frequency_eV": 2.35, "highest_plasma_frequency_eV": 2.69, "resistivity_times_mean_free_path_along_best_axis_1e-16_ohm_m2": 15.6, "resistivity_times_mean_free_path_along_worst_axis_1e-16_ohm_m2": 21.6, "spin_polarisation_of_current_percent": 16}, "structure": {"cell": {"a": 4.811, "c": 23.656}, "sites": [["Nb", "3a", 0, 0, 0], ["Nb", "3a", 0, 0, 0.1271], ["Nb", "3a", 0, 0, 0.5073], ["Fe", "3a", 0, 0, 0.3149], ["Fe", "3a", 0, 0, 0.8146], ["Fe", "9b", 0.1663, 0.8337, 0.3976], ["Fe", "9b", 0.1673, 0.8327, 0.8988], ["Cu", "3a", 0, 0, 0.6281]], "relaxed_in": "r²SCAN", "starting_structure": "a calculated one from the Alexandria database"}, "ground_state": {"method": "r²SCAN", "program": "dft", "energy_above_hull_meV_per_atom": 54, "magnetic_order": "ferrimagnetic"}, "notes_on_the_results": {"notes": ["The plasma frequency is 2.69 eV in the ab plane and 2.35 along c, with a root mean square of 2.59.", "The resistivity times λ is 15.6 × 10⁻¹⁶ Ω m² in the ab plane and 21.6 along c, with a harmonic mean of 17.2.", "The mean plasma frequency is 1.97 eV for the majority spin and 1.67 eV for the minority spin, which add in squares. In these sums the two spins have 0.52 and 0.34 states per eV and atom, with root-mean-square velocities of 1.95 and 2.05 × 10⁵ m/s. With one relaxation time, the current's spin polarisation is 16%, in favour of the majority spin."]}, "run_times": {"this_property": ["r²SCAN single point with band energies, 18 runs (12 atoms, 500 k-points, spin-polarised): from 28 s (bands at 198 k-points) to 83 s (bands at 354 k-points) on 16 vCPUs (AMD EPYC), summing to 18 min.", "BoltzTraP2, band interpolation and Boltzmann transport, 5 runs (12 atoms, 19 bands): from 8 s (144 irreducible k-points) to 60 s (2,480 irreducible k-points) on 4 vCPUs (AMD EPYC), summing to 1.8 min.", "Together these used 4.9 vCPU-hours."]}}